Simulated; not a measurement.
{"formula": "MnSiON", "space_group": "Pca2_1", "property": "magnetic ground state among collinear orders", "method": {"name": "r²SCAN", "program": "dft", "known_error": "On metals of V to Ni other than oxides and halides in our tests, it told rightly whether a magnet has a net moment or is an antiferromagnet in 82 of 96, made strong magnets' net moments 14% too large on average, and gave moments to 13 of 22 that have no magnetic order. Its competing phases and elements may have used one too. Put on one zero, their energies agreed within 0.13 meV per atom in nine of ten, but about one magnetic run in fifty ended in another state."}, "notes": ["The moments are spins alone, and a site's is that within a sphere whose radius is about 0.4 of its atom's shortest bond.", "r²SCAN can give a metal moments that are too large, or that the real one lacks, and can choose the wrong order."], "caution": "Some of these results are doubtful; see the notes after them.", "values": {"magnetic_order": "antiferromagnetic", "kind_of_order_is_decided_in_this_method": true, "net_moment_μB_per_formula_unit": 0.0, "site_moments_μB": {"Mn": [3.6, -3.6]}, "list_of_orders": [{"order": "the ground state's order (spins opposed in all of the Mn–Mn pairs at 2.90 Å, all at 2.97 Å, none at 4.25 Å and none at 5.56 Å)", "energy_meV_per_magnetic_atom": -184}, {"order": "spins opposed in all of the Mn–Mn pairs at 2.90 Å, all at 2.97 Å, none at 4.25 Å and 1/3 at 5.56 Å", "energy_meV_per_magnetic_atom": -180}, {"order": "spins opposed in all of the Mn–Mn pairs at 2.90 Å, none at 2.97 Å, none at 4.25 Å and 2/3 at 5.56 Å", "energy_meV_per_magnetic_atom": -145}, {"order": "spins opposed in all of the Mn–Mn pairs at 2.90 Å, none at 2.97 Å, none at 4.25 Å and all at 5.56 Å", "energy_meV_per_magnetic_atom": -144}, {"order": "spins opposed in half of the Mn–Mn pairs at 2.90 Å, half at 2.97 Å, all at 4.25 Å and 1/6 at 5.56 Å", "energy_meV_per_magnetic_atom": -5.7}, {"order": "parallel spins", "energy_meV_per_magnetic_atom": 0}]}, "structure": {"cell": {"a": 6.37, "b": 6.754, "c": 4.165}, "sites": [["Mn", "4a", 0.109, 0.1138, 0], ["Si", "4a", 0.0922, 0.6476, 0.0721], ["O", "4a", 0.0731, 0.4306, 0.876], ["N", "4a", 0.0645, 0.1445, 0.4826]], "relaxed_in": "r²SCAN", "starting_structure": "a calculated one from the Open Quantum Materials Database"}, "ground_state": {"method": "r²SCAN", "program": "dft", "energy_above_hull_meV_per_atom": 548}, "notes_on_the_results": {"notes": ["By their coarse meshes of k-points, the list's energies can be several meV off.", "Started from a learned potential's guess instead, DFT relaxes the crystal into another form, with space group Pca2_1 and 13.12 Å³ per atom, which is 50 meV per atom lower, and which the energy above the hull doesn't count. That form is antiferromagnetic, with moments of up to 3.49 μB within atomic spheres.", "Spins are opposed in all of the Mn–Mn pairs at 2.75 Å and in all at 2.94 Å. The spins form alternating (012) layers, 2.0 Å apart. The pairs that N bridges at over 140° are Mn–N–Mn at 4.17 Å (161°), all parallel.", "This is the lowest state found from 21 collinear starts. The list's distances and energies, per Mn, are from rougher runs with fewer k-points, on the structure relaxed from parallel spins. With the two compared states relaxed and with the full k-points, this state lies 238 meV per Mn below parallel spins. The list leaves out further states, from −102 up.", "The ground state's bands, in r²SCAN, touch or overlap only slightly, and that functional can close a real gap."]}}